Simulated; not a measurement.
{"formula": "Cu7P", "space_group": "Fm-3m", "property": "relaxed structure and formation energy", "method": {"name": "r²SCAN", "program": "dft", "known_error": "On alloys and other crystals with few anions or none in our tests, it missed measured formation enthalpies by 0.05 eV per atom and volumes by 1.5% on average. Its competing phases and elements may have used any of our builds. Put on one zero, their energies agreed within 0.13 meV per atom in nine of ten, but about one magnetic run in fifty ended in another state."}, "notes": ["A learned potential took the relaxation's first steps, and DFT finished it. No distortion of lower symmetry was looked for, except any that an order of spins or orbitals brings, so the crystal may be unstable against one.", "The hull is built from a list of measured and predicted phases of these elements, in the same method. Most of those were relaxed by a learned potential and then loosely by DFT, which in a few left the potential's cell as it was.", "In our tests the cohesive energies of 22 transition metals missed by 0.4 eV per atom on average, and a compound carries its elements' errors in proportion.", "The states at the Fermi level are averaged over about 0.1 eV.", "A label such as Cu1 counts that element's sites, in the structure's order.", "The formation energy is relative to fcc Cu and black P (measured enthalpies usually start from red P or else from white P, which lies higher).", "Our list of phases has no other structure of this formula, so none was compared."], "values": {"formation_energy_eV_per_atom": 0.028, "energy_above_hull_meV_per_atom": 74, "cohesive_energy_eV_per_atom": 3.8, "band_gap_eV": 0.0, "states_at_fermi_level_per_eV_per_atom": 0.26, "unenhanced_sommerfeld_coefficient_mJ_per_K2_per_mol_of_atoms": 0.62, "density_g_per_cm3": 8.52, "volume_Å3_per_atom": 11.59, "magnetic_order": "none", "dimensions_of_bonding": 3, "is_polar": false, "nearest_neighbours_Å": {"Cu–Cu": 2.54, "Cu–P": 2.54}, "neighbours": {"Cu1": "12 Cu at 2.54 Å [cuboctahedron]", "Cu2": "10 Cu at 2.54 Å and 2 P at 2.54 Å", "P": "12 Cu at 2.54 Å [PCu₁₂ cuboctahedron]"}, "lowest_mixture_of_other_formulas": [{"formula": "Cu", "share_of_atoms": 0.625}, {"formula": "Cu2P", "space_group": "Fm-3m", "share_of_atoms": 0.375, "formation_energy_eV_per_atom": -0.123, "structure_is_from": "Alexandria"}], "energy_above_that_mixture_meV_per_atom": 74}, "structure": {"cell": {"a": 7.185}, "sites": [["Cu", "4a", 0, 0, 0], ["Cu", "24d", 0, 0.25, 0.25], ["P", "4b", 0.5, 0.5, 0.5]], "relaxed_in": "r²SCAN", "before_relaxation": {"source": "a calculated one from the Alexandria database", "space_group": "Fm-3m", "cell": {"a": 7.285}, "sites": [["Cu", "4a", 0, 0, 0], ["Cu", "24d", 0, 0.25, 0.25], ["P", "4b", 0.5, 0.5, 0.5]]}}, "notes_on_the_results": {"notes": ["No lower state came from starting with parallel spins.", "Its electrons could fill whole bands, but these overlap the next by at least 1.26 eV."]}, "run_times": {"relaxation_and_ground_state": ["The learned potential PET-MAD, first guess at the structure, which DFT may not use (8 atoms): 9 s on 4 vCPUs (AMD EPYC).", "r²SCAN single point, 5 runs (8 atoms): from 5 s (7×7×7 k-mesh, light settings) to 9 s (7×7×7 k-mesh, spin-polarised, light settings) on 4 vCPUs, summing to 36 s.", "r²SCAN relaxation (8 atoms, 432 k-points, 5 steps): 9 s on 4 vCPUs (Intel Xeon).", "r²SCAN single point with band energies (8 atoms, 8×8×8 k-mesh, bands at 96 k-points): 12 s on 4 vCPUs (AMD EPYC).", "Together these used 4.4 vCPU-minutes."]}}